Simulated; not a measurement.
{"formula": "C2H8Br3CdN", "space_group": "P2_1/c", "property": "electric field gradients and quadrupole couplings", "method": {"name": "r²SCAN+rVV10", "program": "dft", "known_error": "In our tests on 74 crystals, 83 quadrupole couplings of various elements lay typically 10% from the measured ones, and within 25% four times in five, though small ones can be far off."}, "notes": ["The gradients are for atoms at rest. Vzz is the tensor's principal value of largest size. A coupling is the size of eQVzz/h, for the isotope's tabulated quadrupole moment Q (Stone, IAEA, INDC(NDS)-0833, 2021). A site's number counts its element's sites in the structure's order.", "Our tests had no ²H, and no ¹⁴N in a molecule. Where water or a CH₃, NH₃ or NH₄ group turns, a measured coupling is an average, and can be far smaller.", "The remaining notes are on the crystal's structure and ground state.", "The gap in r²SCAN+rVV10 is typically 20 to 30% too narrow, by our tests."], "caution": "Some of these results are doubtful; see the notes after them.", "values": {"sites": {"N": {"Vzz_1e21_V_per_m2": -1.19, "asymmetry": 0.99, "isotope": "14N", "quadrupole_coupling_size_MHz": 0.587, "highest_NQR_line_MHz": 0.585}, "H1": {"Vzz_1e21_V_per_m2": 3.03, "asymmetry": 0.0, "isotope": "2H", "quadrupole_coupling_size_MHz": 0.209, "highest_NQR_line_MHz": 0.157}, "H2": {"Vzz_1e21_V_per_m2": 2.72, "asymmetry": 0.08, "isotope": "2H", "quadrupole_coupling_size_MHz": 0.188, "highest_NQR_line_MHz": 0.145}, "H3": {"Vzz_1e21_V_per_m2": 2.79, "asymmetry": 0.08, "isotope": "2H", "quadrupole_coupling_size_MHz": 0.193, "highest_NQR_line_MHz": 0.149}, "H4": {"Vzz_1e21_V_per_m2": 2.97, "asymmetry": 0.02, "isotope": "2H", "quadrupole_coupling_size_MHz": 0.205, "highest_NQR_line_MHz": 0.155}, "H5": {"Vzz_1e21_V_per_m2": 2.74, "asymmetry": 0.09, "isotope": "2H", "quadrupole_coupling_size_MHz": 0.189, "highest_NQR_line_MHz": 0.146}, "H6": {"Vzz_1e21_V_per_m2": 2.75, "asymmetry": 0.08, "isotope": "2H", "quadrupole_coupling_size_MHz": 0.19, "highest_NQR_line_MHz": 0.146}, "H7": {"Vzz_1e21_V_per_m2": 2.74, "asymmetry": 0.08, "isotope": "2H", "quadrupole_coupling_size_MHz": 0.189, "highest_NQR_line_MHz": 0.146}, "H8": {"Vzz_1e21_V_per_m2": 2.72, "asymmetry": 0.08, "isotope": "2H", "quadrupole_coupling_size_MHz": 0.188, "highest_NQR_line_MHz": 0.145}, "Cd": {"Vzz_1e21_V_per_m2": 3.55, "asymmetry": 0.35}, "C1": {"Vzz_1e21_V_per_m2": 4.27, "asymmetry": 0.01}, "C2": {"Vzz_1e21_V_per_m2": 4.21, "asymmetry": 0.03}, "Br1": {"Vzz_1e21_V_per_m2": -13.7, "asymmetry": 0.1, "Vzz_axis": "at 77° to the line to its nearest atom, an H", "isotope": "79Br", "quadrupole_coupling_size_MHz": 102, "highest_NQR_line_MHz": 51.1}, "Br2": {"Vzz_1e21_V_per_m2": -16.3, "asymmetry": 0.29, "Vzz_axis": "towards a neighbouring H", "isotope": "79Br", "quadrupole_coupling_size_MHz": 122, "highest_NQR_line_MHz": 61.8}, "Br3": {"Vzz_1e21_V_per_m2": -13.9, "asymmetry": 0.36, "Vzz_axis": "at 18° to the line to its nearest atom, an H", "isotope": "79Br", "quadrupole_coupling_size_MHz": 103, "highest_NQR_line_MHz": 52.8}}}, "structure": {"cell": {"a": 8.781, "b": 13.456, "c": 6.969, "beta": 97.89}, "sites": [["N", "4e", 0.2169, 0.0587, 0.1856], ["H", "4e", 0.1164, 0.0752, 0.0975], ["H", "4e", 0.1714, 0.1547, 0.4078], ["H", "4e", 0.1049, 0.0304, 0.4272], ["H", "4e", 0.2382, 0.5156, 0.6679], ["H", "4e", 0.3054, 0.057, 0.4806], ["H", "4e", 0.3198, 0.1962, 0.1414], ["H", "4e", 0.3517, 0.1016, 0.9713], ["H", "4e", 0.4506, 0.0974, 0.2131], ["Cd", "4e", 0.2127, 0.7442, 0.0268], ["C", "4e", 0.1983, 0.0766, 0.3912], ["C", "4e", 0.3442, 0.1178, 0.1226], ["Br", "4e", 0.0092, 0.1679, 0.7749], ["Br", "4e", 0.2104, 0.5919, 0.288], ["Br", "4e", 0.4192, 0.657, 0.8137]], "relaxed_in": "r²SCAN+rVV10", "starting_structure": "a calculated one from the Materials Project"}, "ground_state": {"method": "r²SCAN+rVV10", "program": "dft", "energy_above_hull_meV_per_atom": 58, "magnetic_order": "none"}, "notes_on_the_results": {"notes": ["By Löwdin's projections, Br1's p orbital along the axis of Vzz holds 1.95 electrons, and the two across it 1.86 each on average; Br2's p orbital along the axis of Vzz holds 1.96 electrons, and the two across it 1.85 each on average; Br3's p orbital along the axis of Vzz holds 1.94 electrons, and the two across it 1.86 each on average. These counts move charge from anions to cations, so they compare only between sites with like neighbours, and to about 0.03 electron. In our tests an imbalance of under 0.2 electron followed the gradient poorly.", "Where the asymmetry is near 1, Vzz's sign and axis say little."]}, "run_times": {"this_property": ["r²SCAN+rVV10 single point with electric field gradients (60 atoms, 60 k-points): 29 s on 16 vCPUs (AMD EPYC).", "r²SCAN+rVV10 single point (60 atoms, 60 k-points): 49 s on 16 vCPUs (AMD EPYC).", "Together these used 21 vCPU-minutes."]}}